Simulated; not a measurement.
{"what": "The passage of one N atom through monolayer h-BN with a Stone–Wales defect.", "series": ["Non-metal atoms through monolayer h-BN with a Stone–Wales defect (the atom changes)", "N atoms through openings in monolayer h-BN (the opening changes)", "N atoms through sheets with a Stone–Wales defect (the sheet changes)"], "method": "Plane-wave PAW DFT in VASP 6.6.1, with Gaussian smearing of 0.01 eV, and a correction of the energy for the cell's dipole. Structures, and every value that names no other method, are from r²SCAN+rVV10 on Γ alone, at its own lattice constant. Structures, paths and vibrations are on quicker settings (450 eV, coarser grids and softer datasets), and the values under energies are single points at 500 eV. At each minimum and top the next lower total moment was tried too. So was the next higher, if the free guest and the empty sheet have that much, if moments were opposed, or if the gap for turning a spin was under 1.2 eV. Where a low-lying state had two or more unpaired electrons on separate atoms, one start with those opposed was tried as well. The periodic cell is neutral, with one guest, and the sheet free-standing, with no substrate or field. Spin is collinear, with no spin–orbit coupling. Energies are static, with no zero-point or thermal terms, except where they say so.", "search": "The learned potential PET-MAD-S 1.6 proposed the structures: it dropped the atom on up to ten spots of each face (or of one, where they're alike) and put it at 16 random places in the sheet, all within 2.5 Å of the defect's middle, and relaxed 3 ways through, of which 1 had its minima relaxed in DFT. The minima and tops given here were then relaxed in r²SCAN+rVV10, with every atom free and the cell fixed, by our own optimiser. A hop's images were roughly relaxed across it, each with a spring to its proposed place, and its saddle was then converged with no spring. A saddle's order was tested only in the guest's own vibrations. The atom was also dropped into the widest channel in r²SCAN+rVV10 itself, and straight over the potential's best landing if that lay within the sheet and no other drop had reached it. The path is the lowest over all those hops, which may be joined through copies by symmetry. Hops that looked far lower than the highest weren't climbed. No path was tried on which the atom stays behind in place of one of the sheet's, or carries one away, so a lower route may exist.", "lab_check": "This kind missed its only measured barrier: r²SCAN+rVV10 gives 4.2 eV for H through flat graphene, four times the 1.0 eV that one lab infers for it (Sun et al., arXiv:1912.09220), perhaps of another process. H's binding to graphene is within 3% of a value inferred from its lifetime on graphite, and Si's bond in graphene's vacancy within 4% of its imaged length. Six of seven observed sites or moments are right. The exception is H on h-BN, which is seen on B in a thin film, and here rests unbonded. Nothing is checked for the chalcogenides, or for a barrier at a defect.", "known_errors": "The search can miss a lower path or minimum. Two random cases that were searched again, harder and from another seed, gave the same within 1 meV, which is too few to say how often. The cell's size is still untested for atoms. The other functionals are at the main one's lattice constant, so part of their spread is strain. In graphene and h-BN, RPBE gains about 0.8 eV for each Å by which the sheet's bonds lengthen in all, which can be most of a low barrier, and rev-vdW-DF2 a third of that. ", "definitions": "A minimum counts if the guest has pulled none of the sheet's atoms from its place and lies within 3.3 Å of the defect's axis, or else only where no other was found. A landing is the lowest such one that an atom dropped from that side relaxed into, which can lie within the sheet, or any lower one on the paths at over 0.5 Å from the middle on that side, if the way from there has the same top. A barrier is the path's top over that landing, so it leaves out the energy to get away again afterwards. The binding energy is the free atom's and the empty sheet's, less that of the deepest minimum that counts, which needn't lie on the path. A height is over the sheet's middle plane, as that lies about the atom. ", "empty_sheet": {"cell": "B36N36", "lattice_constant_A": 2.498, "faces_are_alike": false, "widest_straight_channel_radius_to_the_nuclei_A": 1.51, "buckling_A": 1.7, "cell_moment_muB": 0, "gap_between_the_cells_levels_at_Γ_eV": {"r²SCAN+rVV10": 3.95, "HSE06+D3(BJ)": 4.72}, "about": "It was relaxed from the lowest form that an earlier search, in our DFT code, had found from starts near the plain cut. One whose atoms have hopped to other sites could be lower.", "largest_move_as_the_opening_relaxed_A": 0.92}, "free_atom_moment_muB": {"r²SCAN+rVV10": 3.0, "HSE06+D3(BJ)": 3.0, "rev-vdW-DF2": 3.0, "RPBE+D3(0)": 3.0}, "outcome": "In the atom's deepest minimum every ring of the sheet is a hexagon again, with one atom left over, which needn't be the guest, so the defect is gone. The lowest path that was found goes by way of that healed sheet, so its top is no barrier for passing through the defect, and neither that nor a binding energy is given.", "landing_from_above": {"height_A": 0.05, "nearest_neighbours_A": {"B": [1.43, 1.43, 1.48]}, "moment_in_the_guest's_paw_sphere_muB": 0.02, "guest_bader_charge_e": -2.25, "largest_move_of_a_sheet_atom_A": 2.16, "sheet_bonds_opened": ["B–B from 1.69 to 2.49 Å", "B–N from 1.49 to 3.10 Å"], "sheet_bonds_made": ["B–N from 2.47 to 1.59 Å"], "cell_moment_muB": {"r²SCAN+rVV10": 1.0, "HSE06+D3(BJ)": 1.0, "rev-vdW-DF2": 1.0, "RPBE+D3(0)": 1.0}, "gap_between_the_cells_levels_at_Γ_eV": {"r²SCAN+rVV10": 2.09, "HSE06+D3(BJ)": 3.16}}, "landing_from_below": {"height_A": -1.48, "nearest_neighbours_A": {"B": [1.51], "N": [1.53]}, "moment_in_the_guest's_paw_sphere_muB": 0.66, "guest_bader_charge_e": -0.65, "largest_move_of_a_sheet_atom_A": 1.11, "sheet_bonds_opened": ["B–B from 1.69 to 2.64 Å", "N–N from 1.45 to 2.49 Å"], "sheet_bonds_made": ["B–N from 2.47 to 1.42 Å", "B–N from 2.65 to 1.58 Å"], "cell_moment_muB": {"r²SCAN+rVV10": 1.0, "HSE06+D3(BJ)": 1.0, "rev-vdW-DF2": 1.0, "RPBE+D3(0)": 1.0}, "gap_between_the_cells_levels_at_Γ_eV": {"r²SCAN+rVV10": 2.09, "HSE06+D3(BJ)": 3.17}}, "top_of_the_path": {"height_A": -0.98, "nearest_neighbours_A": {"N": [1.36], "B": [1.44]}, "moment_in_the_guest's_paw_sphere_muB": 0.31, "guest_bader_charge_e": -1.14, "largest_move_of_a_sheet_atom_A": 1.7, "sheet_bonds_opened": ["B–B from 1.69 to 2.94 Å", "N–N from 1.45 to 2.34 Å"], "sheet_bonds_made": ["B–N from 2.47 to 1.43 Å"], "cell_moment_muB": {"r²SCAN+rVV10": 1.0, "HSE06+D3(BJ)": 1.0, "rev-vdW-DF2": 1.0, "RPBE+D3(0)": 1.0}, "gap_between_the_cells_levels_at_Γ_eV": {"r²SCAN+rVV10": 1.63, "HSE06+D3(BJ)": 2.63}, "energy_of_deforming_the_sheet_alone_eV": 0.06}, "path": {"about": "From above to below, in r²SCAN+rVV10 on the quicker settings. Energies count from the landing from above, and the images' include the smearing's entropy. Images are only roughly relaxed, on springs, and can lie a few per cent over a saddle. Of two humps in a hop that mirror each other only one was climbed.", "steps": [{"minimum_eV": 0.0, "height_A": 0.05, "nearest_neighbours_A": {"B": [1.43, 1.43, 1.48]}}, {"hop": "climbed", "top_eV": "at one of its ends", "images_height_A": [0.05, -0.0, -0.05, -0.06, 0.01], "images_eV": [0.0, 0.05, 0.2, 0.44, 0.56], "images_cell_moment_muB": [1.0, 1.0, 1.0, 1.0, 1.0]}, {"minimum_eV": 0.56, "height_A": 0.01, "nearest_neighbours_A": {"B": [1.43, 1.43, 1.47]}}, {"hop": "it gave no reliable top, but its images lie well under the highest hop's", "highest_image_eV": 0.71}, {"minimum_eV": 0.56, "height_A": 1.03, "nearest_neighbours_A": {"N": [1.54], "B": [1.59, 1.62, 1.62]}}, {"hop": "climbed", "top_eV": 2.54, "images_height_A": [1.03, 0.62, 0.14, -0.35, -0.75, -0.98, -1.22, -1.45, -1.4, -1.18, -1.03], "images_eV": [0.56, 0.28, 0.0, 0.15, 0.51, 2.54, 0.98, 0.14, 0.07, 0.44, 0.56], "images_cell_moment_muB": [1.0, 1.0, 1.0, 1.0, 1.0, 1.0, 1.0, 1.0, 1.0, 1.0, 1.0], "its_dips_relaxed": [{"minimum_eV": 0.0, "height_A": 0.13, "nearest_neighbours_A": {"B": [1.48, 1.48, 1.58], "N": [1.53]}}, {"minimum_eV": 0.0, "height_A": -1.48, "nearest_neighbours_A": {"B": [1.51], "N": [1.53]}}]}, {"minimum_eV": 0.56, "height_A": -1.03, "nearest_neighbours_A": {"N": [1.54], "B": [1.59, 1.61, 1.62]}}, {"hop": "climbed", "top_eV": 1.09, "images_height_A": [-1.03, -1.21, -1.42, -1.8, -2.23, -2.43, -2.64, -2.9, -2.78, -2.56, -2.41, -2.21, -1.8, -1.4, -1.28, -1.03], "images_eV": [0.56, 0.45, 0.21, 1.09, 0.35, 0.21, 0.13, 0.1, 0.11, 0.17, 0.22, 0.37, 1.08, 0.17, 0.31, 0.56], "images_cell_moment_muB": [1.0, 1.0, 1.0, 1.0, 3.0, 3.0, 3.0, 3.0, 3.0, 3.0, 3.0, 3.0, 1.0, 1.0, 1.0, 1.0], "its_top_is_a_crossing_of_the_states_of_muB": [1, 3], "its_dips_relaxed": [{"minimum_eV": 0.0, "height_A": -1.48, "nearest_neighbours_A": {"B": [1.51], "N": [1.53]}}, {"minimum_eV": 0.1, "height_A": -2.94, "nearest_neighbours_A": {"B": [2.94]}}]}, {"minimum_eV": 0.56, "height_A": -1.03, "nearest_neighbours_A": {"N": [1.55], "B": [1.59, 1.61, 1.62]}}], "crosses_this_far_from_the_axis_A": 0.8}, "structures": {"about": "Cartesian positions in Å, from r²SCAN+rVV10, of the guest and then of 24 of the sheet's atoms about its way.", "cell": [[14.99, 0.0, 0.0], [-7.495, 12.982, 0.0], [0.0, 0.0, 14.0]], "empty": ["B -0.38 -0.44 -0.42", "N 0.29 0.62 0.12", "B -1.72 2.44 0.19", "N -0.36 1.89 0.39", "B 1.82 -3.98 -0.36", "B 0.43 -1.91 -0.62", "N 1.75 -2.51 -0.37", "B 1.76 0.65 0.35", "N 2.94 -0.26 0.14", "B 0.74 2.72 0.74", "N 1.97 1.98 0.81", "B 2.96 -1.72 -0.10", "N 4.25 -2.46 -0.06", "B 4.28 0.40 0.23", "B 3.22 2.63 0.69", "N 4.40 1.84 0.44", "N -3.21 -2.63 -0.65", "B -3.01 0.27 -0.34", "N -1.82 -0.55 -0.61", "N -2.97 1.72 -0.07", "B -0.67 -4.13 -0.66", "N 0.61 -4.77 -0.47", "B -1.95 -1.98 -0.77", "N -0.71 -2.73 -0.89"], "landing_from_above": ["N 0.66 -0.41 -0.25", "B -0.61 0.27 -0.56", "N -0.62 1.21 -1.75", "B -1.90 2.54 -0.14", "N -0.61 1.84 -0.35", "B 1.89 -3.99 0.06", "B 0.65 -1.83 -0.11", "N 1.90 -2.55 0.01", "B 1.89 0.32 -0.16", "N 3.14 -0.38 -0.03", "B 0.68 2.54 -0.15", "N 1.89 1.78 -0.15", "B 3.14 -1.83 0.02", "N 4.39 -2.55 0.09", "B 4.39 0.34 0.01", "B 3.15 2.50 -0.03", "N 4.39 1.78 0.01", "N -3.11 -2.55 0.02", "B -3.10 0.32 -0.14", "N -1.88 -0.41 -0.23", "N -3.11 1.78 -0.13", "B -0.61 -3.99 0.01", "N 0.64 -4.71 0.06", "B -1.86 -1.83 -0.10", "N -0.61 -2.55 -0.09"], "landing_from_below": ["N 0.62 -0.95 -1.77", "B -0.67 0.40 -0.18", "N 0.62 -0.30 -0.38", "B -1.89 2.53 0.04", "N -0.63 1.81 -0.02", "B 1.88 -3.97 -0.10", "B 0.62 -1.87 -0.58", "N 1.90 -2.55 -0.24", "B 1.92 0.40 -0.19", "N 3.12 -0.36 -0.17", "B 0.62 2.53 0.01", "N 1.88 1.81 -0.02", "B 3.12 -1.82 -0.16", "N 4.37 -2.53 -0.03", "B 4.38 0.36 -0.05", "B 3.13 2.53 0.03", "N 4.37 1.80 0.01", "N -3.12 -2.53 -0.03", "B -3.13 0.36 -0.05", "N -1.88 -0.36 -0.17", "N -3.12 1.80 0.02", "B -0.63 -3.97 -0.11", "N 0.62 -4.70 -0.09", "B -1.87 -1.82 -0.16", "N -0.65 -2.55 -0.24"], "top_of_the_path": ["N 1.04 -0.92 -1.54", "B -0.76 0.53 -0.68", "N 0.35 0.26 -1.54", "B -1.89 2.55 0.08", "N -0.67 1.86 -0.18", "B 1.90 -4.01 0.09", "B 0.71 -2.02 -0.68", "N 1.92 -2.61 -0.18", "B 1.94 0.38 -0.79", "N 3.13 -0.37 -0.38", "B 0.62 2.53 -0.21", "N 1.88 1.80 -0.38", "B 3.14 -1.83 -0.20", "N 4.38 -2.53 0.04", "B 4.37 0.35 -0.14", "B 3.12 2.51 -0.15", "N 4.37 1.79 -0.10", "N -3.10 -2.52 -0.16", "B -3.13 0.36 -0.10", "N -1.89 -0.34 -0.41", "N -3.13 1.80 0.07", "B -0.62 -3.99 -0.10", "N 0.63 -4.71 0.08", "B -1.85 -1.80 -0.37", "N -0.61 -2.56 -0.41"]}, "run_times": ["r²SCAN+rVV10 relaxations of the perfect sheet's unit in VASP, at eight lattice constants (2 atoms): 412 s on 8 vCPUs (AMD EPYC).", "r²SCAN+rVV10 relaxation in VASP, with any trials of other spin states, 15 runs (72 to 73 atoms): 257 to 14,937 s each on 16 vCPUs (AMD EPYC, Intel Xeon).", "a search for resting places and paths, by the learned potential PET-MAD-S 1.6 (73 atoms): 1,231 s on 8 vCPUs (AMD EPYC).", "r²SCAN+rVV10 relaxation of one image across its path, in VASP, 55 runs (73 atoms): 1,016 to 7,181 s each on 16 vCPUs (AMD EPYC, Intel Xeon).", "r²SCAN+rVV10 search for a saddle in VASP, with the guest's vibrations and any trials of other spin states there, 7 runs (73 atoms): 4,415 to 15,337 s each on 16 vCPUs (AMD EPYC).", "r²SCAN+rVV10 search for the lowest crossing of two spin states, in VASP, 4 runs (73 atoms): 3,400 to 13,439 s each on 16 vCPUs (AMD EPYC).", "r²SCAN+rVV10 search for a saddle in VASP, which didn't settle (73 atoms): 4,237 s on 16 vCPUs (AMD EPYC).", "single points in VASP, with any trials of other spin states, by r²SCAN+rVV10, rev-vdW-DF2, RPBE+D3(0), 4 runs (72 to 73 atoms): 386 to 2,091 s each on 16 vCPUs (AMD EPYC).", "single points in VASP, with any trials of other spin states, by r²SCAN+rVV10, HSE06+D3(BJ), 4 runs (72 to 73 atoms): 375 to 1,092 s each on 32 vCPUs (AMD EPYC, Intel Xeon).", "single points in VASP, with any trials of other spin states, by r²SCAN+rVV10 (72 atoms): 310 s on 16 vCPUs (AMD EPYC).", "the guest's vibrations by finite differences, in r²SCAN+rVV10, in VASP (73 atoms): 1,380 s on 16 vCPUs (AMD EPYC).", "single points in VASP, with any trials of other spin states, by r²SCAN+rVV10, rev-vdW-DF2, RPBE+D3(0), 2 runs (1 to 2 atoms): 128 to 479 s each on 8 vCPUs (AMD EPYC).", "single points in VASP, with any trials of other spin states, by r²SCAN+rVV10, HSE06+D3(BJ), 2 runs (1 to 2 atoms): 149 to 303 s each on 8 vCPUs (AMD EPYC).", "single points in VASP, with any trials of other spin states, by r²SCAN+rVV10 (1 atoms): 145 s on 8 vCPUs (AMD EPYC).", "r²SCAN+rVV10 relaxation in VASP, with any trials of other spin states (2 atoms): 235 s on 8 vCPUs (AMD EPYC)."]}